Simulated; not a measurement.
{"formula": "PdPuCl6", "space_group": "C2/m", "property": "relaxed structure and formation energy", "method": {"name": "r²SCAN+rVV10", "program": "dft", "known_error": "On compounds of Pa to Cm in our tests, with or without rVV10, it missed over 50 measured formation enthalpies by 0.07 to 0.08 eV per atom and 147 volumes by 2.2% on average."}, "notes": ["A learned potential took the relaxation's first steps, and DFT finished it. No distortion of lower symmetry was looked for, except any that an order of spins or orbitals brings, so the crystal may be unstable against one.", "The values with spin–orbit coupling rest on a further run, with no atom moved and the spins started along c. All the others leave it out. With Pa to Cm we haven't tested the coupling's effect on the formation energy against measurement, and it can differ much between functionals and between programs.", "The hull is built from a list of measured and predicted phases of these elements, in the same method. Most of those were relaxed by a learned potential and then loosely by DFT, which in a few left the potential's cell as it was.", "In our tests the cohesive energies of 22 transition metals missed by 0.4 eV per atom on average, and a compound carries its elements' errors in proportion.", "In our tests the cohesive energies of Th to Cm missed by up to 1 eV per atom.", "The density takes Pu's mass number as 244.", "A label such as Cl1 counts that element's sites, in the structure's order.", "Our list of phases has no other structure of this formula, so none was compared.", "A partly filled 5f shell has several states in r²SCAN, and a calculation can end in one that is up to 0.1 eV per atom above the lowest, with another gap and another ranking of the magnetic orders.", "The moments on plutonium are the spins alone, without the orbital moment, which opposes the spin and is usually as large or larger. The real moments on plutonium, and their order, may be quite different, or they may vanish.", "Plutonium has no stable isotope, so this crystal is radioactive.", "Its gap is called direct or indirect in the zone of the magnetic cell, which is twice as large as the crystal's primitive cell and folds its bands. r²SCAN puts the filled 5f levels of plutonium too high and the empty ones too low, so the real gap may be much wider than r²SCAN's, as it was by 1.5 to 2 eV in our tests of three dioxides.", "r²SCAN+rVV10 can choose the wrong magnetic order, or give one to a crystal that really has none."], "caution": "Some of these results are doubtful; see the notes after them.", "structure": {"cell": {"a": 6.635, "b": 10.45, "c": 6.66, "beta": 112.59}, "sites": [["Pd", "2a", 0, 0, 0], ["Pu", "2d", 0, 0.5, 0.5], ["Cl", "4i", 0.277, 0, 0.7313], ["Cl", "8j", 0.2117, 0.161, 0.2246]], "relaxed_in": "r²SCAN+rVV10", "before_relaxation": {"source": "a calculated one from the Alexandria database", "space_group": "C2/m", "cell": {"a": 7.09, "b": 11.446, "c": 7.287, "beta": 118.87}, "sites": [["Pd", "2a", 0, 0, 0], ["Pu", "2d", 0, 0.5, 0.5], ["Cl", "4i", 0.302, 0, 0.705], ["Cl", "8j", 0.2121, 0.1493, 0.2261]]}}, "values": {"formation_energy_eV_per_atom": -1.556, "energy_above_hull_meV_per_atom": 55, "cohesive_energy_eV_per_atom": 3.56, "band_gap_eV": 0.85, "gap_is_direct": false, "least_direct_gap_eV": 0.87, "density_g_per_cm3": 4.39, "volume_Å3_per_atom": 26.65, "magnetic_order": "antiferromagnetic", "kind_of_order_is_decided_in_this_method": false, "net_moment_μB_per_formula_unit": 0.0, "formation_energy_with_spin_orbit_eV_per_atom": -1.566, "band_gap_with_spin_orbit_eV": 0.86, "dimensions_of_bonding": 1, "is_polar": false, "nearest_neighbours_Å": {"Pd–Cl": 2.33, "Pu–Cl": 2.51}, "neighbours": {"Pd": "6 Cl (4 at 2.33 and 2 at 3.02 Å) [PdCl₄ square]", "Pu": "6 Cl (2 at 2.51 and 4 at 2.68 Å) [PuCl₆ octahedron, angles 78 to 102°]", "Cl1": "1 Pu at 2.51 Å and 1 Pd at 3.02 Å", "Cl2": "1 Pd at 2.33 Å and 1 Pu at 2.68 Å"}, "shortest_distances_of_other_pairs_Å": {"Pd–Pu": 3.69}, "lowest_mixture_of_other_formulas": [{"formula": "PuCl4", "space_group": "C2/c", "share_of_atoms": 0.625, "formation_energy_eV_per_atom": -2.151, "structure_is_by_analogy": true}, {"formula": "PdCl2", "space_group": "P2_1/c", "share_of_atoms": 0.375, "formation_energy_eV_per_atom": -0.712, "structure_is_from": "the Materials Project"}], "energy_above_that_mixture_meV_per_atom": 55}, "notes_on_the_results": {"notes": ["Through its 6 Cl, Pd shares edges with 2 Pu, and corners with 2 Pu. Through its 6 Cl, Pu shares edges with 2 Pd, and corners with 2 Pd.", "The strongest bonds, judged by their lengths, form chains, and the shortest contact between those is Pd–Cl at 3.02 Å.", "The formation energy is relative to fcc Pd (ferromagnetic in r²SCAN+rVV10, unlike the real metal; the moments lower that metal by about 10 meV per Pd atom), distorted δ-Pu (not its usual form, antiferromagnetic in r²SCAN+rVV10, unlike the real metal) and Cl₂ molecules.", "The magnetic order is undecided, since the lowest states are too close to rank with confidence.", "The gap depends on the order: in r²SCAN+rVV10 and on the same k-points, another state, with a net moment of 4.0 μB per formula unit, has a gap that is 0.18 eV narrower."]}, "run_times": {"relaxation_and_ground_state": ["The learned potential PET-OMat, first guess at the structure, which DFT may not use (8 atoms): 10 s on 4 vCPUs (AMD EPYC).", "r²SCAN+rVV10 single point, 5 runs (8 atoms, spin-polarised): from 35 s (84 k-points, light settings) to 2.0 min (32 k-points) on 4 vCPUs (Intel Xeon), summing to 5.1 min.", "r²SCAN+rVV10 single point, 14 runs (spin-polarised): from 7 s (8 atoms, 128 k-points, light settings) to 52 s (16 atoms, 72 k-points, light settings) on 16 vCPUs, summing to 6.3 min.", "r²SCAN+rVV10 relaxation, 5 runs (spin-polarised): from 27 s (8 atoms, 180 k-points, 2 steps) to 3.5 min (8 atoms, 32 k-points, 16 steps) on 16 vCPUs, summing to 7.4 min.", "r²SCAN+rVV10 single point with band energies, 3 runs (16 atoms, spin-polarised): from 60 s (32 k-points, bands at 12 k-points) to 2.2 min (96 k-points, bands at 109 k-points) on 16 vCPUs (Intel Xeon), summing to 4.4 min.", "r²SCAN+rVV10+SOC single point with band energies (16 atoms, 32 k-points, bands at 12 k-points): 5.6 min on 16 vCPUs (Intel Xeon).", "Together these used 6.7 vCPU-hours."]}}